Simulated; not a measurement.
{"what": "The passage of one H₂S molecule from the gas through monolayer h-BN with a triangular nine-atom hole (six B and three N) whose 9 rim atoms each carry one H.", "series": ["Gases through monolayer h-BN with a triangular nine-atom hole (six B and three N) whose 9 rim atoms each carry one H (the gas changes)", "H₂S through openings in monolayer h-BN (the opening changes)"], "method": "Plane-wave PAW DFT in VASP 6.6.1, with Gaussian smearing of 0.01 eV, and a correction of the energy for the cell's dipole. Structures, and every value that names no other method, are from r²SCAN+rVV10 on Γ alone, at its own lattice constant. Structures, paths and vibrations are on quicker settings (450 eV, coarser grids and softer datasets), and the values under energies are single points at 500 eV. At each minimum and top the next lower total moment was tried too. So was the next higher, if the free guest and the empty sheet have that much, if moments were opposed, or if the gap for turning a spin was under 1.2 eV. Where a low-lying state had two or more unpaired electrons on separate atoms, one start with those opposed was tried as well. The values of HSE06+D3(BJ), rev-vdW-DF2, RPBE+D3(0) are single points at those structures, from r²SCAN+rVV10's lowest spin state and any of another total within 0.4 eV, and not their own minima or saddles. D3 is added by the library dftd3, with no three-body term. The periodic cell is neutral, with one guest, and the sheet free-standing, with no substrate or field. Spin is collinear, with no spin–orbit coupling. Energies are static, with no zero-point or thermal terms, except where they say so.", "search": "The learned potential PET-MAD-S 1.6 proposed the structures. It relaxed the gas from 36 random places and turns within the sheet, each at a fixed height and within 3.1 Å of the defect's middle, and from ten above it. From 2 of the lowest of those in which the gas and the sheet stayed whole, it pulled the gas out to both sides, which gave 2 whole ways through. r²SCAN+rVV10 followed the lowest from end to end, by our own optimiser: each image was relaxed across the path, with a spring to its proposed place, and the saddles of any highest humps were then converged with no spring. A saddle's order was tested only in the gas's own vibrations. Minima were relaxed in r²SCAN+rVV10 with every atom free and the cell fixed. No way was tried on which the gas comes out in pieces or changes atoms with the sheet, and reactions weren't searched for, so a lower route or minimum may exist.", "lab_check": "This kind missed four of its five marks against measurements, in r²SCAN+rVV10, one of them only for want of two rates. The barriers out of bilayer silica's cage for Ar, Kr and Xe are 1% under, 11% over and 22% over those that we infer from release temperatures on Ru (Zhong et al., Adv. Funct. Mater. 29, 1806583), so their rise from Ar to Xe is 57% too steep. Ten wells on graphene are 19% deeper in all than values scaled from graphite's, and neon's twice as deep. Three wells' heights are within 4%. Of twelve measured limits on rates through perfect sheets, ten are met, and for two we have no rate. We found no measured barrier for a known vacancy, boundary or hole, so those are unchecked.", "known_errors": "The search can miss a lower path or minimum. Eight random cases were searched again, harder and from another seed: seven gave the same within 2 meV, and one a top 16% higher. In cells 1.8 times as large, three cases on graphene and h-BN had tops and wells within 7%. The other functionals are at the main one's lattice constant, so part of their spread is strain. In graphene and h-BN, RPBE gains about 0.8 eV for each Å by which the sheet's bonds lengthen in all, which can be most of a low barrier, and rev-vdW-DF2 a third of that. On the chalcogenides that turns the relaxations' noise into up to 0.01 eV, or all of helium's well. ", "definitions": "Energies count from the free, relaxed gas and the empty sheet, unless they say otherwise. The path runs from above the sheet to below it. A height is that of the gas's centre of mass over the sheet's middle plane, as that lies about the opening. A well is a minimum in which the gas is whole, and none of its atoms lies within 1.2 times their covalent radii's sum of one of the sheet's. A minimum that fails that test counts as bonded, but for a noble gas's. The energy that is simply called the well's is that of the lowest before the path's first hump, or where the faces are alike, of any deeper one after its last, whose mirror image would come first. One within the opening is any between the first and last humps, and can lie outside the sheet. The contacts are the shortest, and the tightest for the atoms' covalent radii, and needn't be whole shells. An element's widening is the mean move, away from the gas and within the sheet's plane, of its atom that is nearest to the gas and any up to 0.3 Å further. A tilt is the angle of the line from its S to the mean of its H from the upward normal.", "empty_sheet": {"cell": "B42N45H9", "lattice_constant_A": 2.498, "faces_are_alike": true, "widest_straight_channel_radius_to_the_nuclei_A": 2.01, "buckling_A": 2.07, "cell_moment_muB": 0, "gap_between_the_cells_levels_at_Γ_eV": {"r²SCAN+rVV10": 4.73, "HSE06+D3(BJ)": 5.16}, "about": "This is the lowest form that was found from starts near the plain cut. One whose atoms have hopped to other sites could be lower.", "largest_move_as_the_opening_relaxed_A": 2.0}, "free_gas": {"bonds_A": ["S–H 1.340", "S–H 1.340"], "moment_muB": 0}, "outcome": "In r²SCAN+rVV10 the top lies under the free gas, so it's a barrier only to a molecule that has settled in a well.", "energies": {"top_over_the_free_gas_eV": {"r²SCAN+rVV10": -0.008, "HSE06+D3(BJ)": 0.023, "rev-vdW-DF2": 0.025, "RPBE+D3(0)": -0.03}, "well_over_the_free_gas_eV": {"r²SCAN+rVV10": -0.34, "HSE06+D3(BJ)": -0.36, "rev-vdW-DF2": -0.33, "RPBE+D3(0)": -0.36}, "top_over_the_well_eV": {"r²SCAN+rVV10": 0.33, "HSE06+D3(BJ)": 0.39, "rev-vdW-DF2": 0.35, "RPBE+D3(0)": 0.33}}, "agreement": {"top_over_the_free_gas": "The 4 functionals span 0.055 eV, and differ in sign.", "well_over_the_free_gas": "The 4 functionals span 0.030 eV (9% of r²SCAN+rVV10's value), and agree on the sign.", "note": "At the top the sheet's bonds are 0.08 Å longer in all than when it is empty. By a fit across our cases, that alone lowers RPBE+D3(0)'s value by about 0.1 eV, as the sheet isn't at its own lattice constant, so the spread here isn't that of the fully relaxed methods."}, "the_gas's_vibrations_per_cm": {"about": "Harmonic, with the sheet held still, and negative where imaginary. Those under about 100 are within the noise.", "free": [1201, 2704, 2717], "at_the_top": [95, 129, 151, 305, 348, 1189, 2680, 2684], "along_the_path": -41}, "what_zero_point_energy_would_add_to_the_top_eV": 0.059, "well_before_the_top": {"height_A": 1.85, "from_the_axis_A": 0.95, "tilt_degrees": 108, "own_bonds_A": ["S–H 1.341", "S–H 1.347"], "closest_contacts_A": ["H to N 2.37", "S to H 2.79", "S to H 2.99", "H to B 2.78"], "bader_charge_e": 0.0, "largest_move_of_a_sheet_atom_A": 0.06, "cell_moment_muB": 0, "gap_between_the_cells_levels_at_Γ_eV": {"r²SCAN+rVV10": 4.77, "HSE06+D3(BJ)": 5.33}}, "top_of_the_path": {"height_A": -0.13, "from_the_axis_A": 0.33, "tilt_degrees": 104, "own_bonds_A": ["S–H 1.342", "S–H 1.342"], "closest_contacts_A": ["H to H 2.00", "H to H 2.16", "H to H 2.27", "H to H 2.30", "S to H 2.31", "S to H 2.51", "S to H 2.62"], "bader_charge_e": 0.01, "widening_A": {"H": 0.03}, "largest_move_of_a_sheet_atom_A": 0.62, "cell_moment_muB": 0, "gap_between_the_cells_levels_at_Γ_eV": {"r²SCAN+rVV10": 4.57, "HSE06+D3(BJ)": 5.38}, "energy_of_deforming_the_sheet_alone_eV": 0.11}, "path": {"about": "In r²SCAN+rVV10 on the quicker settings, with the smearing's entropy. Here energies count from the first image, in which the gas is already near the sheet, at about -0.12 eV from the free gas. The images include the saddles that were climbed. The others are only roughly relaxed, on springs, and can lie a few per cent over those. Of two humps that mirror each other only one was climbed.", "images_height_A": [4.37, 3.61, 3.22, 2.94, 2.65, 2.31, 2.04, 1.8, 1.21, 0.67, -0.13, -1.01, -1.49, -1.95, -2.33, -2.58, -2.88, -3.2, -3.61, -4.36], "images_eV": [0.0, -0.09, -0.12, -0.13, -0.14, -0.17, -0.2, -0.1, -0.1, 0.01, 0.11, -0.11, -0.21, -0.21, -0.17, -0.14, -0.13, -0.11, -0.08, 0.0], "images_tilt_degrees": [113, 113, 117, 123, 129, 128, 125, 130, 100, 100, 104, 97, 98, 76, 55, 49, 56, 61, 62, 64], "saddles": [{"height_A": -0.13, "eV": 0.11}]}, "structures": {"about": "Cartesian positions in Å, from r²SCAN+rVV10, of the guest and then of 30 of the sheet's atoms about its way.", "cell": [[14.99, 8.654, 0.0], [-14.99, 8.654, 0.0], [0.0, 0.0, 14.0]], "empty": ["B 3.84 -0.76 -0.88", "N 3.90 0.67 -1.01", "N -2.50 2.95 -0.01", "B -1.25 3.63 0.02", "N 0.00 2.94 0.02", "B 1.25 3.63 0.01", "N 2.50 2.95 0.03", "N -3.78 -3.62 0.42", "B -1.25 -5.03 0.27", "B -2.56 -2.91 0.72", "N -1.32 -3.64 0.64", "B 1.25 -5.03 -0.27", "N 1.32 -3.64 -0.65", "B 2.55 -2.91 -0.72", "N 3.78 -3.62 -0.43", "N 2.63 -1.51 -1.04", "N -5.05 -1.46 0.51", "B -3.84 -0.76 0.88", "N -2.63 -1.51 1.04", "B -5.04 1.44 0.58", "N -3.91 0.66 1.02", "H -0.46 -3.17 0.88", "H -1.78 -1.03 1.28", "H -3.10 1.16 1.38", "H -2.51 1.96 -0.18", "H 0.00 1.93 0.02", "H 2.51 1.96 0.20", "H 3.10 1.16 -1.37", "H 1.78 -1.02 -1.28", "H 0.46 -3.17 -0.88"], "well_before_the_top": ["S 0.86 -0.31 1.86", "H 1.43 0.87 2.13", "H 1.83 -0.68 1.01", "B 3.85 -0.76 -0.90", "N 3.90 0.66 -1.02", "N -2.50 2.95 0.00", "B -1.25 3.63 0.03", "N 0.00 2.94 0.03", "B 1.24 3.63 0.02", "N 2.50 2.95 0.03", "N -3.79 -3.61 0.42", "B -1.25 -5.03 0.26", "B -2.55 -2.91 0.70", "N -1.32 -3.64 0.63", "B 1.25 -5.03 -0.28", "N 1.32 -3.64 -0.66", "B 2.56 -2.92 -0.74", "N 3.79 -3.62 -0.44", "N 2.63 -1.52 -1.05", "N -5.05 -1.46 0.52", "B -3.84 -0.76 0.87", "N -2.62 -1.51 1.01", "B -5.04 1.44 0.59", "N -3.91 0.66 1.02", "H -0.46 -3.17 0.87", "H -1.77 -1.01 1.22", "H -3.10 1.15 1.37", "H -2.50 1.96 -0.16", "H 0.00 1.93 0.08", "H 2.50 1.95 0.16", "H 3.10 1.16 -1.39", "H 1.79 -1.03 -1.33", "H 0.46 -3.17 -0.89"], "top_of_the_path": ["S -0.10 -0.27 -0.20", "H -1.36 0.16 -0.32", "H -0.48 -1.51 -0.53", "B 3.88 -0.79 -0.98", "N 3.95 0.63 -1.16", "N -2.51 2.96 -0.12", "B -1.26 3.66 -0.19", "N -0.02 2.99 -0.39", "B 1.23 3.66 -0.30", "N 2.47 2.96 -0.31", "N -3.80 -3.62 0.53", "B -1.26 -5.02 0.34", "B -2.59 -2.93 0.88", "N -1.34 -3.64 0.75", "B 1.26 -5.02 -0.22", "N 1.34 -3.65 -0.65", "B 2.58 -2.93 -0.76", "N 3.80 -3.62 -0.38", "N 2.69 -1.57 -1.19", "N -5.06 -1.47 0.62", "B -3.86 -0.78 1.02", "N -2.69 -1.56 1.29", "B -5.03 1.43 0.63", "N -3.89 0.66 1.05", "H -0.48 -3.18 1.01", "H -1.84 -1.08 1.57", "H -3.08 1.15 1.40", "H -2.54 1.97 -0.30", "H -0.01 2.00 -0.60", "H 2.45 1.96 -0.19", "H 3.17 1.10 -1.59", "H 1.87 -1.09 -1.54", "H 0.48 -3.22 -0.94"]}, "run_times": ["r²SCAN+rVV10 relaxations of the perfect sheet's unit in VASP, at eight lattice constants (2 atoms): 412 s on 8 vCPUs (AMD EPYC).", "starting structures, relaxed by the learned potential PET-MAD-S 1.6, 2 runs (96 atoms): 79 to 372 s each on 4 vCPUs (AMD EPYC, Intel Xeon).", "r²SCAN+rVV10 relaxation in VASP, with any trials of other spin states, 9 runs (96 to 99 atoms): 611 to 5,941 s each on 16 vCPUs (AMD EPYC, Intel Xeon).", "r²SCAN+rVV10 relaxation in VASP, with any trials of other spin states (3 atoms): 152 s on 8 vCPUs (AMD EPYC).", "a search for resting places and paths, by the learned potential PET-MAD-S 1.6 (99 atoms): 1,195 s on 8 vCPUs (AMD EPYC).", "r²SCAN+rVV10 relaxation of one image across its path, in VASP, 23 runs (99 atoms): 325 to 776 s each on 16 vCPUs (AMD EPYC, Intel Xeon).", "r²SCAN+rVV10 search for a saddle in VASP, with the guest's vibrations and any trials of other spin states there (99 atoms): 6,504 s on 16 vCPUs (AMD EPYC).", "single points in VASP, with any trials of other spin states, by r²SCAN+rVV10, rev-vdW-DF2, RPBE+D3(0), 3 runs (96 to 99 atoms): 693 to 1,190 s each on 16 vCPUs (AMD EPYC, Intel Xeon).", "single points in VASP, with any trials of other spin states, by r²SCAN+rVV10, HSE06+D3(BJ), 3 runs (96 to 99 atoms): 416 to 663 s each on 32 vCPUs (AMD EPYC).", "single points in VASP, with any trials of other spin states, by r²SCAN+rVV10 (96 atoms): 278 s on 16 vCPUs (AMD EPYC).", "the guest's vibrations by finite differences, in r²SCAN+rVV10, in VASP (3 atoms): 660 s on 8 vCPUs (AMD EPYC).", "single points in VASP, with any trials of other spin states, by r²SCAN+rVV10, rev-vdW-DF2, RPBE+D3(0) (3 atoms): 217 s on 8 vCPUs (AMD EPYC).", "single points in VASP, with any trials of other spin states, by r²SCAN+rVV10, HSE06+D3(BJ) (3 atoms): 157 s on 8 vCPUs (AMD EPYC).", "single points in VASP, with any trials of other spin states, by r²SCAN+rVV10 (3 atoms): 59 s on 8 vCPUs (AMD EPYC)."]}